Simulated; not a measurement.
{"formula": "Rb2Rh3S4", "space_group": "Fmmm", "property": "orbital make-up of the electronic states", "method": {"name": "r²SCAN, with Löwdin's projections of the states", "program": "our DFT code", "known_error": "In our tests on 61 crystals, our DFT code and VASP agreed within 0.05 eV on a centre and 1 point on a share nine times in ten, but another choice of orbitals often changes a share by 10 to 60% of itself, and typically moves a centre by 0.1 eV, or by 0.3 for an early metal's d and 0.7 for a metal's p."}, "notes": ["Our DFT code projects the states on free atoms' orbitals, made orthogonal by Löwdin's method, and our own script averages over energy, so counts and shares are approximate.", "A shell's centre is the mean energy of the middle 80% of its filled states, over all its element's atoms, and its marks are the means around their 10% and 90% points. Its count includes its share of the bonds, so a formally empty shell has one too.", "Energies are from the valence-band top, and states are counted down to −12 eV, or −17 for Rb 4p and S 3p. A shell may have gaps between its marks, so its centre is a mean and needn't be a level. Weight in a distant band can pull a mark far out, and the centre too.", "The shares of the highest filled and the lowest empty state are means over any states that are degenerate with them. Those within 0.3 eV can differ, since a flatter band nearby can outweigh that state.", "The rest of the states lies in shells that aren't named, such as most elements' outer s, or in no orbital, as between the atoms. Most metals' empty p shells aren't projected on, so their neighbours' counts and shares take in part of that weight.", "These states are calculated without spin–orbit coupling, which would split Rb 4p.", "The remaining notes are on the crystal's structure and ground state.", "r²SCAN can choose the wrong magnetic order, or give one to a crystal that really has none."], "caution": "The crystal's structure or ground state is in some doubt; see the notes after the results.", "structure": {"cell": {"a": 6.011, "b": 10.294, "c": 13.989}, "sites": [["Rb", "8i", 0, 0, 0.342], ["Rh", "4a", 0, 0, 0], ["Rh", "8e", 0.25, 0.25, 0], ["S", "16m", 0, 0.1669, 0.1123]], "relaxed_in": "r²SCAN", "starting_structure": "a calculated one from the Alexandria database"}, "values": {"filled_shells": {"Rb 4p": {"electrons_per_atom": 6.0, "centre_eV": -11.53, "lower_mark_eV": -11.7, "upper_mark_eV": -11.4}, "Rh 4d": {"electrons_per_atom": 8.0, "centre_eV": -2.54, "lower_mark_eV": -5.3, "upper_mark_eV": -0.9}, "S 3p": {"electrons_per_atom": 4.6, "centre_eV": -3.81, "lower_mark_eV": -5.7, "upper_mark_eV": -1.1}}, "shares_within_0.3_eV_of_the_valence_band_top_percent": {"Rh 4d": 66, "S 3p": 28, "the rest": 6}, "shares_within_0.3_eV_of_the_conduction_band_bottom_percent": {"Rh 4d": 57, "S 3p": 40, "the rest": 2}, "shares_of_the_highest_filled_state_percent": {"Rh 4d": 69, "S 3p": 25, "the rest": 6}, "shares_of_the_lowest_empty_state_percent": {"S 3p": 57, "Rh 4d": 42, "the rest": 1}}, "ground_state": {"method": "r²SCAN", "program": "our DFT code", "energy_above_hull_meV_per_atom": 0, "magnetic_order": "antiferromagnetic", "kind_of_order_is_decided_in_this_method": false}, "notes_on_the_results": {"notes": ["The highest energy at which Rb 4p holds most of the states is −11.36 eV, and the next band begins 4.45 eV above that.", "The remaining notes are on the crystal's structure and ground state.", "The magnetic order is undecided, since the lowest states are too close to rank with confidence.", "Calculated moments can open a gap as narrow as this crystal's in one that is really a metal, as r²SCAN's do in TaSe₂, though a real gap may also be wider.", "The ground state leaves out spin–orbit coupling, which is strong on Rh, and can change or remove the moments, and with them the order and any gap."]}, "run_times": {"this_property": ["Our DFT code, r²SCAN single point with density of states (18 atoms, 108 k-points, 484-point k-mesh for the density of states, spin-polarised): 94 s on 16 vCPUs (Intel Xeon)."]}}